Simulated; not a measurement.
{"formula": "RhSn2", "space_group": "Cmce", "property": "vacancy", "of": {"defect": "Sn vacancy", "site": ["Sn", "8f", 0, 0.1636, 0.6634], "charge": 0}, "method": {"name": "r²SCAN supercell, relaxed in a fixed cell", "program": "dft", "known_error": "In 25 pure metals the vacancy's energy was 0.3 eV from the measured one on average and up to 1.1 eV off; no alloy or metallic compound was checked, and of magnetic compounds only two oxides, whose O vacancies were 0.3 and 0.9 eV too high."}, "notes": ["It is in a supercell of 48 atoms that repeats every 9.4 Å.", "In the compound the chemical potential of Sn is at most its element's, and wherever it is lower, the vacancy costs less by as much.", "An element's sites are numbered in the order in which the structure lists them.", "The values leave out spin–orbit coupling."], "structure": {"cell": {"a": 12.292, "b": 6.325, "c": 6.328}, "sites": [["Rh", "8d", 0.118, 0, 0], ["Sn", "8e", 0.25, 0.247, 0.25], ["Sn", "8f", 0, 0.1636, 0.6634]], "relaxed_in": "r²SCAN", "starting_structure": "a calculated one from the Materials Project"}, "values": {"formation_energy_with_its_atom_put_in_its_element_eV": 2.04, "the_same_with_no_atom_moved_eV": 2.34, "element_as": "grey Sn (space group Fd-3m)", "change_of_net_moment_muB": 0.0}, "ground_state": {"method": "r²SCAN", "program": "dft", "energy_above_hull_meV_per_atom": 0, "magnetic_order": "none"}, "notes_on_the_results": {"notes": ["Of the sites that DFT relaxed, the cheapest is Sn2.", "Relaxing moves the nearest atoms: 4 Rh by 0.11 Å outwards on average; 3 Sn by between 0.14 Å inwards and 0.18 Å outwards.", "A learned potential (PET-OMat) gave DFT its first guesses, and found no other low minimum by pushing the atoms around this vacancy. Also relaxed: Sn1 from its first guess, 0.02 eV higher (its largest move is Sn's 0.23 Å); Sn1 from a pushed guess, 0.70 eV higher (its largest move is Rh's 2.62 Å and its shortest new contact is Rh–Rh at 2.94 Å)."]}, "run_times": {"this_property": ["The learned potential PET-OMat, relaxations of a supercell with a vacancy (47 atoms, 2 defect positions): 39 s on 16 vCPUs (AMD EPYC).", "r²SCAN relaxation in a fixed cell, 4 runs (18 k-points): from 52 s (47 atoms, 4 steps) to 77 s (47 atoms, 5 steps) on 16 vCPUs (AMD EPYC), summing to 4.0 min.", "r²SCAN single point, 11 runs: from 40 s (47 atoms, 18 k-points) to 4.0 min (47 atoms, 144 k-points) on 16 vCPUs (AMD EPYC), summing to 17 min.", "r²SCAN single point (12 atoms, 72 k-points): 21 s on 4 vCPUs (AMD EPYC).", "Together these used 5.7 vCPU-hours.", "Its runs, timed or not, include those on the perfect crystal, but not any shared ones behind its element's energy."]}}